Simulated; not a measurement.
{"formula": "CaU3Ti8O24", "space_group": "P-1", "property": "magnetic ground state among collinear orders", "method": {"name": "r²SCAN+U (U = 1 eV on uranium and 1.4 eV on Ti)", "program": "dft", "known_error": "On oxides and halides of Ce and uranium we have tested it on only two measured magnets, which are too few to give its error."}, "notes": ["The moments are spins alone, and a site's is that within a sphere whose radius is about 0.4 of its atom's shortest bond.", "A label such as U1 counts that element's sites, in the structure's order.", "The values with spin–orbit coupling rest on a further run, with no atom moved and the spins started along c. All the others leave it out. A small change in an actinide's spin doesn't show that the coupling matters little.", "The moments on uranium are the spins alone, without the orbital moment, which opposes the spin and is usually as large or larger. The real moments on uranium, and their order, may be quite different, or they may vanish.", "In our tests on UO₂, CeO₂ and CeF₃, the gap in r²SCAN+U was about 1 to 3 eV too narrow (against the measured gaps in Chen and Kaltsoyannis, J. Phys. Chem. C 126, 11426, 2022; Lukens et al., Chemical Science, 2023; and Itoh et al., Journal of Luminescence, 2009).", "With spin–orbit coupling a gap in r²SCAN+U is usually too narrow, so it needn't be nearer the real one than the gap without."], "caution": "Some of these results are doubtful; see the notes after them.", "structure": {"cell": {"a": 7.453, "b": 7.858, "c": 8.408, "alpha": 99.22, "beta": 111.5, "gamma": 94.96}, "sites": [["Ca", "1a", 0, 0, 0], ["U", "1h", 0.5, 0.5, 0.5], ["U", "2i", 0.2505, 0.7528, 0.7517], ["Ti", "2i", 0.0633, 0.679, 0.2779], ["Ti", "2i", 0.1766, 0.075, 0.4584], ["Ti", "2i", 0.3168, 0.4237, 0.0334], ["Ti", "2i", 0.4341, 0.8252, 0.2151], ["O", "2i", 0.0099, 0.1519, 0.5778], ["O", "2i", 0.0293, 0.1694, 0.2752], ["O", "2i", 0.0996, 0.2593, 0.9395], ["O", "2i", 0.1469, 0.5126, 0.8108], ["O", "2i", 0.2097, 0.6026, 0.4955], ["O", "2i", 0.2583, 0.5905, 0.1994], ["O", "2i", 0.2514, 0.9067, 0.3107], ["O", "2i", 0.3006, 0.8975, 0.0077], ["O", "2i", 0.3517, 0.9925, 0.688], ["O", "2i", 0.3948, 0.2509, 0.5548], ["O", "2i", 0.4697, 0.3339, 0.23], ["O", "2i", 0.4876, 0.3477, 0.9233]], "relaxed_in": "r²SCAN+U (U = 1 eV on uranium and 1.4 eV on Ti)", "starting_structure": "a calculated one from the Materials Project"}, "values": {"magnetic_order": "ferromagnetic", "kind_of_order_is_decided_in_this_method": false, "net_moment_μB_per_formula_unit": 4.0, "magnetisation_T": 0.1, "site_moments_μB": {"U1": 1.66, "U2": 0.93, "O5": -0.04, "O11": -0.03}, "with_spin_orbit": {"sizes_of_spin_moments_μB": {"U": {"from": 0.86, "to": 1.56}}, "net_spin_moment_μB_per_formula_unit": 3.76}, "without_it_on_the_same_k_points": {"sizes_of_spin_moments_μB": {"U": {"from": 0.93, "to": 1.66}}, "net_spin_moment_μB_per_formula_unit": 4.0}, "list_of_orders": [{"order": "spins opposed in none of the U1–U2 pairs at 3.75 Å, all of the U2–U2 pairs at 5.22 Å, all of the U1–U2 pairs at 5.27 Å and none at 6.56 Å", "energy_meV_per_magnetic_atom": -0.2}, {"order": "spins opposed in none of the U1–U2 pairs at 3.75 Å, none of the U2–U2 pairs at 5.22 Å, all of the U1–U2 pairs at 5.27 Å and all at 6.56 Å", "energy_meV_per_magnetic_atom": -0.1}, {"order": "spins opposed in none of the U1–U2 pairs at 3.75 Å, all of the U2–U2 pairs at 5.22 Å, none of the U1–U2 pairs at 5.27 Å and none at 6.56 Å", "energy_meV_per_magnetic_atom": -0.1}, {"order": "parallel spins", "energy_meV_per_magnetic_atom": 0}, {"order": "spins opposed in all of the U1–U2 pairs at 3.75 Å, all of the U2–U2 pairs at 5.22 Å, none of the U1–U2 pairs at 5.27 Å and none at 6.56 Å", "energy_meV_per_magnetic_atom": 4.5}]}, "ground_state": {"method": "r²SCAN+U", "program": "dft", "energy_above_hull_meV_per_atom": 0}, "notes_on_the_results": {"notes": ["By their coarse meshes of k-points, the list's energies can be several meV off.", "The magnetic order is undecided, since the lowest states are too close to rank with confidence. One of them has opposed spins and no net moment, and the values are for another.", "No state is clearly lower than this one, of those found from 19 collinear starts. The list's distances and energies, per U, are from rougher runs with fewer k-points, on the structure relaxed from parallel spins. With the full k-points, and relaxed only where that promised a gain, the best other state lies 0.1 meV per U lower. That is so slight that parallel spins are shown by convention. In the rougher runs, an opposed order at 0.0 meV per U has a gap in r²SCAN+U that is 0.09 eV wider than parallel spins'. The list leaves out further states, from 0.0 up.", "The electrons with a U may settle in several states, and this is the lowest that a search found in this cell.", "The ground state's band edges weren't searched for again with spin–orbit coupling, so its gap with that may be too wide."]}}